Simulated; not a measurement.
{"conductor": "Mo (bcc)", "boundary": "Σ3 (77-8)/(-1-14)[1-10] asymmetric tilt boundary", "disorientation_deg": 60.0, "series": ["The resistance of grain boundaries in Mo (bcc): the misorientation of the (111) twin, on other planes through [1-10]", "The resistance of the Σ3 (77-8)/(-1-14)[1-10] asymmetric tilt boundary in cubic conductors"], "method": "Landauer transmission at zero bias between two semi-infinite perfect crystals, from plane-wave PAW DFT in our DFT code, in r²SCAN, PBEsol and LAK (the meta-GGA of Lebeda, Aschebrock and Kümmel), all on one structure. The junction's potential comes from a slab of 200 atoms, with about 15 Å or more of each crystal, k-points that span 38 Å or more, a Gaussian smearing of 0.1 eV and no search for lower electronic states. Each crystal's potential comes from a bulk run of its own. The plane waves fade out smoothly around 450 eV in r²SCAN, 300 eV in PBEsol and 570 eV in LAK. The conductance per area, G, is averaged over the electrons' energies at 300 K, with the atoms at rest, and is summed over 366 inequivalent k-points in r²SCAN, which the program refined. With G₁ and G₂ the perfect crystals' ballistic conductances, the specific resistance is 1/G − (1/G₁ + 1/G₂)/2, a formula that takes the arriving electrons' directions to be randomised. 1 fΩ m² is 10⁻¹⁵ Ω m². In r²SCAN, PBEsol and LAK we left out the program's second self-consistent run, at 300 K and on refined k-points.", "structure_found_by": "The clean boundary is flat, ordered and at 0 K. 876 trials on interatomic potentials, ranked by the learned potential PET-MAD, proposed its forms. r²SCAN relaxed the best in a periodic bicrystal, whose boundaries are about 13 Å apart, and this is the lowest that ended soundly, or the simplest that ties with it. It was then set between two perfect crystals at r²SCAN's lattice, which were held at the offset of that bicrystal's grains, and r²SCAN relaxed the 20 Å between them again, in a slab with about 7 Å or more of each.", "tests": "On 15 ordered grain boundaries in 11 conductors, 25 Å of each crystal in the slab changed the resistance by at most 0.5%. Relaxing a region about 10 Å thicker around each of those boundaries changed its resistance by at most 2%. As a second code, SIESTA with TBtrans repeated 200 of our smaller ordered boundaries in PBEsol, on the same structures and by the same formula. Of those, 95 had a guest, and 183 were drawn at random. It gave no result on 2 more. Our DFT code's whole resistance differed from SIESTA's by a median 1.3%, and by at most 20%.", "lab_check": "This method missed its lab check. As a share of what measured polycrystals show for each boundary crossed, which is itself uncertain by up to twofold, the median resistance of clean coincidence boundaries was about 90% in Al, 20% in Cu and 20% in Ni. Against less certain measurements it was about 50% in Au and 80% in Mo. Aluminium's coherent twin resisted 9 times as much as in its one measurement, in each of two programs. Earlier studies by this method missed too, as real boundaries in bulk metals resisted more than the calculated ones.", "doubts": ["Some of these results are doubtful; see the notes after them."], "results": {"r²SCAN": {"specific_resistance_fOhm_m2": 0.714, "conductance_per_fOhm_m2": 0.6523, "perfect_crystal's_ballistic_conductance_per_fOhm_m2": {"lower grain": 1.21, "upper grain": 1.23}, "percent_of_channels_reflected": {"lower grain": 46.1, "upper grain": 47.0}, "percent_that_must_reflect_for_want_of_a_channel_at_the_same_wavevector_of_this_cell": {"lower grain": 5.0, "upper grain": 7.0}, "program's_estimate_of_the_k_sum's_error_in_the_conductance_percent": 0.8}, "PBEsol": {"specific_resistance_fOhm_m2": 0.697, "conductance_per_fOhm_m2": 0.6708, "perfect_crystal's_ballistic_conductance_per_fOhm_m2": {"lower grain": 1.25, "upper grain": 1.27}, "percent_of_channels_reflected": {"lower grain": 46.4, "upper grain": 47.1}, "percent_that_must_reflect_for_want_of_a_channel_at_the_same_wavevector_of_this_cell": {"lower grain": 6.0, "upper grain": 7.0}, "program's_estimate_of_the_k_sum's_error_in_the_conductance_percent": 0.8}, "LAK": {"specific_resistance_fOhm_m2": 0.737, "conductance_per_fOhm_m2": 0.6294, "perfect_crystal's_ballistic_conductance_per_fOhm_m2": {"lower grain": 1.16, "upper grain": 1.19}, "percent_of_channels_reflected": {"lower grain": 45.8, "upper grain": 46.9}, "percent_that_must_reflect_for_want_of_a_channel_at_the_same_wavevector_of_this_cell": {"lower grain": 5.0, "upper grain": 7.0}, "program's_estimate_of_the_k_sum's_error_in_the_conductance_percent": 0.8}}, "range_across_methods_as_percent_of_their_mean": 5.6, "resistivity_that_one_such_boundary_across_a_line_every_10_nm_would_add_uOhm_cm": {"r²SCAN": 7.14, "PBEsol": 6.97, "LAK": 7.37}, "copper_calculated_likewise": {"boundary": "Σ5 (210)[001] symmetric tilt boundary", "specific_resistance_fOhm_m2": {"r²SCAN": 0.142, "PBEsol": 0.14, "LAK": 0.146}, "this_boundary's_over_that": {"r²SCAN": 5.0, "PBEsol": 5.0, "LAK": 5.0}}, "the_boundary": {"about": "In r²SCAN, for the clean boundary in the periodic bicrystal. A bond joins atoms within 3.8 Å. An atom is disturbed if its neighbours lie, as a root mean square, over a tenth of the shortest bond from their places in either grain.", "lattice_constants_A": [3.151, 3.151, 3.151], "energy_J_m2": 0.999, "excess_volume_A3_per_A2": 0.1, "repeat's_area_A2": 63.2, "the_boundary's_plane_is": "no mirror or glide plane", "disturbed_atoms_per_nm2": 23.7, "net_bonds_missing_per_nm2": 3.2, "shortest_distances_A": {"bicrystal": {"Mo–Mo": 2.49}, "bulk": {"Mo–Mo": 2.73}}}, "its_electrons": {"method": "r²SCAN", "percent_reflected_at_0.15_eV_below_the_Fermi_level_at_it_and_0.15_eV_above": [46, 47, 47], "least_and_most_Bader_charge_e": {"between_the_crystals": {"Mo": [-0.14, 0.06]}, "in_the_lower_crystal": {"Mo": 0.01}}}, "structure": {"repeat_in_the_plane_A": [[4.4559, 0.0, 0.0], [-2.2279, 14.1785, 0.0]], "lower_crystal": {"fills_the_heights_below_A": 3.611, "vectors_A": [[-4.4559, 0.0, 0.0], [-2.2279, -14.1785, 0.0], [2.2279, 3.8509, 0.2475]], "atoms_A": [["Mo", -1.114, 12.253, 6.457]]}, "atoms_between_A": [["Mo", -1.114, 12.429, 3.735], ["Mo", 3.342, 2.093, 3.982], ["Mo", 1.114, 5.946, 4.233], ["Mo", -1.114, 9.8, 4.48], ["Mo", 1.114, 13.656, 4.73], ["Mo", 1.114, 3.326, 4.973], ["Mo", -1.114, 7.173, 5.221], ["Mo", 1.114, 11.029, 5.461], ["Mo", 1.114, 0.702, 5.712], ["Mo", 3.342, 4.544, 5.966], ["Mo", 1.114, 8.399, 6.208], ["Mo", -1.114, 12.253, 6.454], ["Mo", 3.342, 1.931, 6.71], ["Mo", 1.114, 5.771, 6.956], ["Mo", -1.114, 9.624, 7.189], ["Mo", 1.114, 13.486, 7.448], ["Mo", 1.114, 3.145, 7.708], ["Mo", 3.342, 6.987, 7.938], ["Mo", 1.114, 10.859, 8.179], ["Mo", 1.114, 0.526, 8.443], ["Mo", 3.342, 4.362, 8.7], ["Mo", 1.114, 8.226, 8.924], ["Mo", -1.114, 12.086, 9.16], ["Mo", 3.342, 1.746, 9.446], ["Mo", 1.114, 5.594, 9.681], ["Mo", -1.114, 9.459, 9.871], ["Mo", 1.114, 13.298, 10.178], ["Mo", 1.114, 2.965, 10.439], ["Mo", 3.342, 6.827, 10.649], ["Mo", 1.114, 10.691, 10.902], ["Mo", 1.114, 0.345, 11.164], ["Mo", 3.342, 4.201, 11.423], ["Mo", 1.114, 8.041, 11.633], ["Mo", -1.114, 11.952, 11.889], ["Mo", 3.342, 1.521, 12.167], ["Mo", 1.114, 5.373, 12.43], ["Mo", -1.114, 9.51, 12.523], ["Mo", 1.114, 13.073, 12.881], ["Mo", 1.114, 2.731, 13.194], ["Mo", -1.114, 7.154, 13.336], ["Mo", 1.114, 0.092, 13.945], ["Mo", 1.114, 9.463, 13.998], ["Mo", 3.342, 4.682, 14.097], ["Mo", -1.114, 11.643, 14.667], ["Mo", 1.114, 6.86, 14.764], ["Mo", 3.342, 2.146, 14.796], ["Mo", -1.114, 8.981, 15.455], ["Mo", 1.114, 13.733, 15.513], ["Mo", 1.114, 4.243, 15.517], ["Mo", 1.114, 11.112, 16.114], ["Mo", 1.114, 1.639, 16.234], ["Mo", 3.342, 6.337, 16.26], ["Mo", -1.114, 13.177, 16.927], ["Mo", 1.114, 8.462, 16.951], ["Mo", 3.342, 3.708, 17.007], ["Mo", -1.114, 10.564, 17.662], ["Mo", 3.342, 1.094, 17.721], ["Mo", 1.114, 5.828, 17.714], ["Mo", 1.114, 12.647, 18.424], ["Mo", -1.114, 7.94, 18.437], ["Mo", 1.114, 3.192, 18.465], ["Mo", 1.114, 10.044, 19.136], ["Mo", 1.114, 0.564, 19.185], ["Mo", 3.342, 5.303, 19.207], ["Mo", -1.114, 12.122, 19.912], ["Mo", 1.114, 7.408, 19.929], ["Mo", 3.342, 2.667, 19.949], ["Mo", -1.114, 9.509, 20.657], ["Mo", 3.342, 0.041, 20.67], ["Mo", 1.114, 4.78, 20.678], ["Mo", 1.114, 11.602, 21.408], ["Mo", 1.114, 2.14, 21.424], ["Mo", 3.342, 6.883, 21.418], ["Mo", -1.114, 13.699, 22.156], ["Mo", 3.342, 4.247, 22.169], ["Mo", 1.114, 8.983, 22.144], ["Mo", 3.342, 1.615, 22.912], ["Mo", 1.114, 6.348, 22.904], ["Mo", -1.114, 11.071, 22.896]], "upper_crystal": {"fills_the_heights_above_A": 23.267, "vectors_A": [[4.4559, 0.0, 0.0], [-2.2279, 4.7262, 0.0], [-2.2279, 2.1005, 0.7426]], "atoms_A": [["Mo", 1.114, 7.392, 19.925]]}}, "notes_on_the_results": {"doubts": ["In the transmission's longer slab r²SCAN leaves a force of 0.14 eV/Å on a relaxed atom."]}, "run_times": ["r²SCAN relaxation between two leads, in our DFT code (134 atoms): 15 s on one H200.", "r²SCAN transmission in our DFT code (200 atoms): 8,845 s on 32 vCPUs (Intel Xeon).", "PBEsol transmission in our DFT code (200 atoms): 2,968 s on 32 vCPUs (AMD EPYC).", "LAK transmission in our DFT code (200 atoms): 9,858 s on 32 vCPUs (Intel Xeon)."]}